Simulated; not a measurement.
{"formula": "PuPt4Au", "space_group": "F-43m", "property": "magnetic ground state among collinear orders", "method": {"name": "r²SCAN", "program": "dft", "known_error": "On compounds of Ce, Yb and the actinides in our tests, it told rightly whether a magnet has a net moment or is an antiferromagnet in 29 of 41, and gave moments to 30 of 43 that have no magnetic order."}, "notes": ["The moments are spins alone, and a site's is that within a sphere whose radius is about 0.4 of its atom's shortest bond.", "The values with spin–orbit coupling rest on a further run, with no atom moved and the spins started along c. All the others leave it out. A small change in an actinide's spin doesn't show that the coupling matters little.", "The polarisation is averaged over about 0.1 eV.", "A partly filled 5f shell has several states in r²SCAN, and a calculation can end in one that is up to 0.1 eV per atom above the lowest, with another gap and another ranking of the magnetic orders. In our tests, r²SCAN's volumes for metals with moments on plutonium ran from 6% too small to 10% too large.", "The moments on plutonium are the spins alone, without the orbital moment, which opposes the spin and is usually as large or larger. The real moments on plutonium, and their order, may be quite different, and in many such metals they vanish. With five 5f electrons plutonium's real moment is about 1 μB at most, and with six it is zero, so a larger spin here doesn't mean a larger real moment.", "The fillings of the 5f orbitals in these states weren't compared, so some of the difference between them may not be a coupling of the spins.", "DFT can miss strong correlation in the 5f bands of plutonium, so the real states at the Fermi level may be quite different.", "r²SCAN can give a metal moments that are too large, or that the real one lacks, and can choose the wrong order."], "caution": "Some of these results are doubtful; see the notes after them.", "structure": {"cell": {"a": 7.545}, "sites": [["Pu", "4a", 0, 0, 0], ["Pt", "16e", 0.6245, 0.6245, 0.6245], ["Au", "4c", 0.25, 0.25, 0.25]], "relaxed_in": "r²SCAN", "starting_structure": "a calculated one from the Alexandria database"}, "values": {"magnetic_order": "ferromagnetic", "kind_of_order_is_decided_in_this_method": false, "net_moment_μB_per_formula_unit": 4.31, "magnetisation_T": 0.47, "site_moments_μB": {"Pu": 4.5, "Pt": -0.1, "Au": -0.03}, "spin_polarisation_at_fermi_level_percent": 46, "with_spin_orbit": {"sizes_of_spin_moments_μB": {"Pu": 4.23}, "net_spin_moment_μB_per_formula_unit": 4.08}, "without_it_on_the_same_k_points": {"sizes_of_spin_moments_μB": {"Pu": 4.49}, "net_spin_moment_μB_per_formula_unit": 4.3}, "list_of_orders_from_another_structure_or_filling": [{"order": "spins opposed in half of the Pu–Pu pairs at 5.34 Å", "energy_meV_per_magnetic_atom": -225}, {"order": "spins opposed in 2/3 of the Pu–Pu pairs at 5.34 Å", "energy_meV_per_magnetic_atom": -177}, {"order": "parallel spins", "energy_meV_per_magnetic_atom": 0}]}, "ground_state": {"method": "r²SCAN", "program": "dft", "energy_above_hull_meV_per_atom": 0}, "notes_on_the_results": {"notes": ["Opposed spins lay about as low or lower in the rougher runs, and that order may not have been relaxed in the structure by which parallel spins then gained, so the kind of order isn't decided.", "By their coarse meshes of k-points, the list's energies can be several meV off.", "This is the lowest state found from three collinear starts. The list's distances and energies, per Pu, are from rougher runs with fewer k-points, on the structure to which parallel spins first relaxed. With the two compared states relaxed and with the full k-points, the best other state lies 42 meV per Pu higher.", "Parallel spins gain 251 meV per Pu by a distortion that changes the crystal's symmetry, to which an opposed order led, and the comparison allows for that. Much of that gain may come from another filling of the f orbitals, and not from the atoms' moves.", "A distortion to a lower symmetry shifts atoms by up to 0.06 Å, which is averaged out in the structure that is given.", "The list is from before parallel spins gained 251 meV per Pu, so its differences hold much of that gain, and aren't couplings of the spins.", "Spin–orbit coupling takes the ground state's density of states at the Fermi level from 0.78 to 0.52 per eV per atom. So large a change may come from a sharp peak, and is then unreliable."]}}